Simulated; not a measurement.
{"formula": "La3Ni4As4", "space_group": "Immm", "property": "optical response and colour of a metal", "method": {"name": "r²SCAN", "program": "dft", "known_error": "In our tests on 21 metals, its reflectance near 633 nm missed the measured one by 4 percentage points in the median, but by 19 to 28 in copper, TiN and AuAl₂, and in an earlier test by 38 in VN."}, "notes": ["The spectrum is that of independent particles, without local fields or spin–orbit coupling. The free electrons' damping isn't calculated, but taken as 0.1 eV. The transitions between bands are smeared by 0.1 eV, and their lifetimes, which would smooth peaks and dips, are left out.", "A reflectance is a flat surface's at normal incidence, and the colour is that of its mirror reflection in daylight. They and ε are means over polarisations. The film is free-standing and has that mean ε, and the sunlight is AM1.5G. The sphere is far smaller than the wavelength, and a value for a range is a mean over photon energy.", "r²SCAN misplaces the f levels of La, so the transitions from or to them are unreliable.", "The lowest plasmon is taken as the first energy at which ε₁ rises through zero with an ε₂ under 2, or under 5 if that zero is sharp. The strongest peak of energy loss can lie far higher. Over 8 eV ε₁ often grazes zero, so the plasmon can be many eV wide, and another zero could have counted. Its energy hasn't been tested against measurement."], "values": {"unscreened_plasma_energy_of_free_electrons_eV": 2.31, "least_unscreened_plasma_energy_over_polarisations_eV": 1.3, "polarisation_of_plasmon_and_onset": "along b", "lowest_plasmon_eV": 14.64, "interband_onset_eV": null, "reflectance_percent": {"450 nm": 39, "550 nm": 43, "633 nm": 44, "650 nm": 44}, "permittivity_at_633_nm": {"ε1": 3.8, "ε2": 13}, "interband_ε2": {"0.5 eV": 47, "0.75 eV": 37, "1 eV": 22, "1.25 eV": 21, "1.5 eV": 20, "2 eV": 13, "3 eV": 10, "5 eV": 9.1}, "colour_CIELAB": {"L*": 72, "a*": 0, "b*": 5, "C*": 5}, "sunlight_absorbed_by_an_opaque_piece_percent": 52, "daylight_through_a_10_nm_film_percent": 34, "width_of_hyperbolic_range_eV": 0.0, "absorption_of_a_small_sphere_in_water_um2_per_um3": {"400 to 700 nm": 17, "700 to 1350 nm": 6.2}, "mean_interband_ε2_from_800_to_2500_nm": 28}, "structure": {"cell": {"a": 4.143, "b": 4.193, "c": 24.036}, "sites": [["La", "2a", 0, 0, 0], ["La", "4j", 0.5, 0, 0.1533], ["Ni", "4i", 0, 0, 0.2493], ["Ni", "4j", 0.5, 0, 0.4024], ["As", "4i", 0, 0, 0.444], ["As", "4j", 0.5, 0, 0.3024]], "relaxed_in": "r²SCAN", "starting_structure": "a calculated one from the Open Quantum Materials Database"}, "ground_state": {"method": "r²SCAN", "program": "dft", "energy_above_hull_meV_per_atom": 47, "magnetic_order": "none"}, "notes_on_the_results": {"notes": ["The free electrons' plasma energy is 2.31 eV (2.7 along a, 2.7 along b and 1.3 along c). The plasmon is given for light polarised along b, where the crystal conducts best. That polarisation's ε₁ first rises through zero at 0.66 eV, but with an ε₂ of 22 that is too damped to count as a plasmon. The lowest zero that is sharp, or has little loss, is the plasmon at 14.64 eV.", "For light polarised along b, the ε₂ of the transitions between bands is already over 1 at 0.3 eV, the lowest energy that is looked at, so no onset is given. A clear window, in which it stays under 1 just above the plasmon, is looked for only where the plasmon lies under 5 eV.", "At 633 nm, by axis, ε is 5.0 + 13i along a, 8.4 + 12i along b and −2.1 + 15i along c. Depending on the polarisation, it reflects 41% along a, 40% along b and 52% along c, a contrast of 11 points by the unrounded values.", "The absorption of a small sphere of it in water has no strong, clear peak between 0.5 and 5 eV, but rises to 41 μm² per μm³ by 5 eV. The sphere's plasmon needs ε₁ near −3.5 and a small ε₂.", "From 0.87 eV to 2.47 eV, ε₁ is negative for one polarisation and positive for another, and that is the widest of several such stretches. But to count as hyperbolic it has to be larger in size than ε₂ in both, and no such range is 0.05 eV wide. Within that stretch it comes nearest at 1.80 eV, where ε is 3.5 + 13i along a, 6.3 + 11i along b and −6.3 + 16i along c."]}, "run_times": {"this_property": ["r²SCAN single point with independent-particle optics (11 atoms, 288 k-points, 201 bands, k·p interpolation between the k-points): 3.2 min on 4 vCPUs (AMD EPYC)."]}}